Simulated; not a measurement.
{"formula": "AgAl6", "space_group": "P-1", "property": "electric field gradients and quadrupole couplings", "method": {"name": "r²SCAN", "program": "dft", "known_error": "In our tests on 74 crystals, 83 quadrupole couplings of various elements lay typically 10% from the measured ones, and within 25% four times in five, though small ones can be far off."}, "notes": ["The gradients are for atoms at rest. Vzz is the tensor's principal value of largest size. A coupling is the size of eQVzz/h, for the isotope's tabulated quadrupole moment Q (Stone, IAEA, INDC(NDS)-0833, 2021). A site's number counts its element's sites in the structure's order.", "The remaining notes are on the crystal's structure and ground state.", "The crystal's structure is within 0.1 Å of space group C2/m."], "caution": "Some of these results are doubtful; see the notes after them.", "structure": {"cell": {"a": 4.033, "b": 4.899, "c": 6.346, "alpha": 83.38, "beta": 90.18, "gamma": 66.12}, "sites": [["Ag", "1a", 0, 0, 0], ["Al", "2i", 0.1446, 0.7103, 0.427], ["Al", "2i", 0.2821, 0.4358, 0.8548], ["Al", "2i", 0.43, 0.139, 0.2907]], "relaxed_in": "r²SCAN", "starting_structure": "a calculated one from the Alexandria database"}, "values": {"sites": {"Ag": {"Vzz_1e21_V_per_m2": null}, "Al1": {"Vzz_1e21_V_per_m2": 0.33, "asymmetry": 0.57, "Vzz_axis": "along its bonds to Ag and Al", "isotope": "27Al", "quadrupole_coupling_size_MHz": 1.18, "highest_NQR_line_MHz": 0.335}, "Al2": {"Vzz_1e21_V_per_m2": 0.43, "asymmetry": 0.69, "Vzz_axis": "at 41° to its shortest bond (to Ag)", "isotope": "27Al", "quadrupole_coupling_size_MHz": 1.53, "highest_NQR_line_MHz": 0.426}, "Al3": {"Vzz_1e21_V_per_m2": -0.58, "asymmetry": 0.26, "Vzz_axis": "at 51° to its shortest bond (to Al)", "isotope": "27Al", "quadrupole_coupling_size_MHz": 2.07, "highest_NQR_line_MHz": 0.613}}}, "ground_state": {"method": "r²SCAN", "program": "dft", "energy_above_hull_meV_per_atom": 52, "magnetic_order": "none"}, "notes_on_the_results": {"notes": ["In 10²¹ V/m², Vzz comes out as +0.36 (asymmetry 0.84) at Ag. That isn't given as a value, since it changes much with the k-points.", "At Al2, a coarser mesh of k-points changes the gradient by 5%.", "By Löwdin's projections, Al1's p orbital along the axis of Vzz holds 0.71 electrons, and the two across it 0.68 each on average; Al2's p orbital along the axis of Vzz holds 0.75 electrons, and the two across it 0.72 each on average; Al3's p orbital along the axis of Vzz holds 0.71 electrons, and the two across it 0.72 each on average. These counts move charge from anions to cations, so they compare only between sites with like neighbours, and to about 0.03 electron. In our tests an imbalance of under 0.2 electron followed the gradient poorly.", "Where the asymmetry is near 1, Vzz's sign and axis say little.", "The remaining notes are on the crystal's structure and ground state.", "Another structure of this formula, one from Alexandria in space group R-3m, lies 40 meV per atom below the crystal."]}, "run_times": {"this_property": ["r²SCAN single point with electric field gradients, 2 runs (7 atoms): 20 s (1,760 k-points) and 34 s (3,740 k-points) on 16 vCPUs (Intel Xeon).", "r²SCAN single point (7 atoms, 840 k-points): 5 s on 16 vCPUs (AMD EPYC).", "Together these used 16 vCPU-minutes."]}}